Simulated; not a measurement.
{"formula": "Rb2KNpS4", "space_group": "P2/m", "property": "band gap", "method": {"name": "HSE06, without phonons or spin–orbit coupling", "program": "dft", "known_error": "We have no test on such magnets, and in our tests on four magnetic dioxides of actinides HSE06 missed the measured gap by 0.3 eV on average."}, "notes": ["Whether the gap is direct is judged in the zone of the magnetic cell, which is twice as large as the crystal's primitive cell and folds its bands.", "Spin–orbit coupling, which is left out, splits a partly filled f shell, and may change this gap markedly.", "The remaining notes are on the crystal's structure and ground state.", "A partly filled 5f shell has several states in r²SCAN, and a calculation can end in one that is up to 0.1 eV per atom above the lowest, with another gap and another ranking of the magnetic orders.", "The ground state's moments on neptunium are the spins alone, without the orbital moments that spin–orbit coupling brings. The real moments on neptunium, and their order, may be quite different, or they may vanish.", "r²SCAN puts the filled 5f levels of neptunium too high and the empty ones too low, so the real gap may be much wider than r²SCAN's.", "r²SCAN+rVV10 can choose the wrong magnetic order, or give one to a crystal that really has none."], "values": {"band_gap_eV": 1.54, "gap_type": "indirect", "least_direct_gap_eV": 1.72, "band_gap_with_spin_orbit_eV": null}, "structure": {"cell": {"a": 7.573, "b": 4.174, "c": 7.884, "beta": 108.25}, "sites": [["Rb", "1a", 0, 0, 0], ["Rb", "1e", 0.5, 0.5, 0], ["K", "1f", 0, 0.5, 0.5], ["Np", "1g", 0.5, 0, 0.5], ["S", "2m", 0.2937, 0, 0.6941], ["S", "2n", 0.2996, 0.5, 0.305]], "relaxed_in": "r²SCAN+rVV10", "starting_structure": "a calculated one from the Alexandria database"}, "ground_state": {"method": "r²SCAN+rVV10", "program": "dft", "energy_above_hull_meV_per_atom": 61, "band_gap_eV": 0.84, "band_gap_with_spin_orbit_eV": 0.73, "magnetic_order": "antiferromagnetic"}, "notes_on_the_results": {"notes": ["HSE06 with spin–orbit coupling isn't set up here for magnets. The change that the coupling makes in r²SCAN+rVV10 would leave a gap of 1.43 eV, but what it does to this partly filled shell there needn't hold in HSE06."]}, "run_times": {"this_property": ["HSE06 single point with band energies, 2 runs (16 atoms, 18 k-points, bands at 9 k-points, spin-polarised): 13 min to 1.9 h each on 16 vCPUs (Intel Xeon).", "PBEsol+U single point, 2 runs (16 atoms, 6 k-points, spin-polarised): 17 to 99 s each on 4 vCPUs (Intel Xeon).", "PBEsol+U search for the lowest filling of the orbitals (16 atoms, 6 k-points, spin-polarised, light settings): 9.3 min on 4 vCPUs (Intel Xeon).", "Together these used 34 vCPU-hours."]}}